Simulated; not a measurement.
{"reaction": "[Pd(H₂O)₄]²⁺ + NH₃ ⇌ [Pd(NH₃)(H₂O)₃]²⁺ + H₂O", "what": "Binding of NH₃, to give Pd(II) with 1 × ammonia, at a net charge of +2", "ligand": {"name": "ammonia", "as_a_neutral_molecule": "NH₃", "SMILES_without_its_movable_protons,_and_with_its_donors_numbered": "[NH3:1]"}, "about": "An equilibrium in water at 25 °C and infinite dilution, of the sort that decides what wet etches, cleans and polishes dissolve and keep in solution. A complex here has one central atom, and is given in its lowest form found, with whatever number of bound waters that has. Ions and ligands are crossed to fill series, so many of these species would really precipitate, polymerise or react further, or form too slowly to be seen, and none of that is considered.", "series": ["Binding of NH₃, to give M(II) with 1 × ammonia, at a net charge of +2", "Binding of L, with a charge of 0, to give Pd(II) with 1 × L, at a net charge of +2", "Binding of NH₃, to give Pd(II) with n × ammonia, at a net charge of +2"], "method": {"solvent": "There are two models of the water, both inside a continuum. The fuller one gives each solute 12 explicit outer waters, beyond any that are bound to its centre. The other has no outer waters. The continuum has no hydrogen bonds, and hydrates small or highly charged ions too weakly, so without outer waters a reaction that neutralises charge is often too favourable by many powers of ten.", "structures": "The learned potential OrbMol-v2, with a cheap continuum and corrections from DFT, searched the number of bound waters, the donors, the protons' places, the shape and the conformation. The lowest forms were then relaxed in B3LYP-D4 by PySCF, in C-PCM water with SMD's radii, with def2-SVP on H to F, def2-TZVP on heavier atoms (less the main groups' f functions), and diffuse functions on N, chalcogens and halogens. They were ranked by their free energy in ωB97M-V, the main method, less 8 kJ/mol for each bound water, which is our estimate of its gain from outer waters. The lowest was given outer waters, as were any close second and any likely form with one or two more bound waters, which may last only among outer ones. The lowest of those was then taken, by that method and the potential's vibrations, or by DFT's own where those were in doubt. It's used in every method. The model with no outer waters uses the form from which that cluster was begun, which needn't be its own lowest. Except under its clusters, a species is described below as it is with no outer waters.", "outer_waters": "The learned potential searched about 250 arrangements of the outer waters on that form, and B3LYP-D4 relaxed the whole of the likeliest cluster in which the solute keeps its protons and ligands. Its vibrations are from one-sided differences of DFT's forces, less the potential's estimate of their anharmonic error. A solute X has the chemical potential of X(H₂O)₁₂, less that of (H₂O)₁₂ at a twelfth of the liquid's concentration. One minimum so stands for the liquid's many arrangements. Bound waters may come off as it relaxes, which leaves more than 12 outer ones, and those further ones are subtracted at water's own chemical potential. The solute's conformation isn't searched again among the waters, so it may keep an inner hydrogen bond that they would really open. A free ligand, or an ion with only water's ligands, usually has the mean of two or three independent searches. Any CCSD(T) value with outer waters is ωB97M-V's, plus what CCSD(T) changes in the reaction without them, in which each proton is for this counted as H₃O⁺ less H₂O. There is none if a species has another form among the waters.", "free_energies": "All methods share the terms for nuclear motion: a rigid rotor with B3LYP-D4's unscaled harmonic vibrations, from differences of its forces, with Grimme's free-rotor entropy for modes under about 100 cm⁻¹. Small imaginary wavenumbers, which waters' nearly free turns often give, count as real. The terms include the spin's multiplicity and the symmetry number, which for a complex and its clusters is that of its donors on the nearest ideal polyhedron, halved if it's chiral and its ligand isn't. A linear complex has the whole molecule's, if that is larger. Other forms, conformers and orbital degeneracy aren't counted. Solutes are at 1 mol/L, and water is the pure liquid.", "energies": "Final energies are single points by PySCF, in the def2-TZVPD basis with density fitting, in SMD's continuum of water at 25 °C, with SMD18's radii for Br and I and at least 2 Å for each metal. Elements past Kr have def2's scalar-relativistic core potentials, and there is no other relativity, no spin–orbit coupling and no counterpoise correction. The second continuum is C-PCM, with 1.2 times the van der Waals radii (1.32 Å for H, and at least 2.4 Å for metals) and no surface tensions. The values in a vacuum are on the same structures. There most ions with two or more negative charges don't bind their last electrons, which only the basis holds in. CCSD(T) is a composite estimate of its basis limit in a vacuum, with ωB97M-V's solvation energy added: Hartree–Fock in quadruple zeta, MP2's correlation extrapolated from triple and quadruple zeta (both by PySCF), and Psi4's DLPNO-CCSD(T) less its local MP2 in triple zeta, with its normal cut-offs, but for a tight one on pairs and looser ones on triples. The bases are jun-cc-pV(n+d)Z for H, B to F and Al to Cl, cc-pwCVnZ for the d block, and aug-cc-pwCVnZ less its highest diffuse shell for the heavier p block, with core potentials from Cu on. The d block's outer cores and the heavier p block's d shells are correlated, and other cores are frozen. On 14 small reactions of ours, the local approximation was 0.014 eV (0.6% of their mean size) from canonical CCSD(T) on average, and at most 0.04 eV (3%), and bound every complex a little too weakly. ωB97M-V was repeated in def2-QZVPPD, as a check of the basis. Psi4 repeated ωB97M-V as a second code, with PCMSolver's IEF-PCM on the same spheres, in the median of five tilings. It began from PySCF's orbitals in a small basis, and took from PySCF SMD's surface tensions and any core potentials' integrals.", "water": "With outer waters, a water molecule's chemical potential is the step from (H₂O)₁₂ to (H₂O)₁₃, by the means of about 16 searches of each. Without them, it's that of one molecule in the continuum, at 55.34 mol/L.", "properties": "Charges, spins and Wiberg's bond orders are of ωB97M-V's orbitals in SMD, in intrinsic atomic orbitals that are built on the free atoms' Hartree–Fock orbitals. The frontier levels are that calculation's too, where the lowest empty one is often a diffuse state, and the dipole is about the centre of mass.", "tests": "Of 464 species that were searched again with twice the starts, 13 came out over 14 kJ/mol lower with outer waters, which is 2.5 powers of ten in a constant, and 13 as much higher. The largest fall was 25 kJ/mol. Of 925 searches of outer waters on ions that had several, 1 ended over 25 kJ/mol above their middle one, or the lower of two. Such a stray is left out, but wouldn't be noticed in a complex with a ligand, which nearly always has only one. In 189 reactions with no outer waters, ωB97M-V/def2-QZVPPD was 2.9 kJ/mol from the main method on average (4.2% of their free energies' mean size). In 189 reactions with no outer waters, ωB97M-V by Psi4 was 0.9 kJ/mol from the main method on average (1.3% of their free energies' mean size).", "runs": "The runs below include those on rival forms, whose warnings needn't apply to the forms that are used."}, "doubts": ["Some of these results are doubtful; see the notes after them."], "results": [{"model": "with 12 outer waters", "equation": "[Pd(H₂O)₄]²⁺ + NH₃ ⇌ [Pd(NH₃)(H₂O)₃]²⁺ + H₂O", "known_error": "Against 553 binding constants that were measured, or follow from measured constants, ωB97M-V's values with 12 outer waters were 2.5 powers of ten off on average (50% of their mean size), with a mean error of +1.8. The other methods' average misses were: PBE0-D3(BJ) 3.3, r²SCAN-D4 2.9, CCSD(T) 2.5 (on 131). Between like-charged cases that differ only in the ion or the ligand, the 2741 changes were off by 67% of their measured mean size, and 92% of the 1754 of a power of ten or more had the right sign. Within one oxidation state, the 2708 changes were off by 67% of their measured mean size, and 92% of the 1736 of a power of ten or more had the right sign. The check of ωB97M-V, whose marks were 2 powers of ten, 50% and 85%, was missed. For the 270 with a ligand that we class, like this one, as binding by one donor, the mean error was +0.3, with a standard deviation of 1.9. For the 78 with this case's charges, the mean error was +2.4, with a standard deviation of 1.8. For the 11 with this ion, the mean error was +0.3, with a standard deviation of 1.9. For the 23 with this ligand, the mean error was +1.3, with a standard deviation of 1.1.", "scatter": "Independent searches of one solute's outer waters scatter by about 6 kJ/mol, which here is a standard deviation of about 1.3 in the value.", "log₁₀ K of binding": {"ωB97M-V": 10.3, "PBE0-D3(BJ)": 11.0, "r²SCAN-D4": 10.2, "CCSD(T)": 11.1}, "agreement": "The 4 methods agree in sign, and span 0.9, or 9% of ωB97M-V's value. They share the structures and the model of the water, whose errors aren't in that spread."}, {"model": "with no outer waters", "equation": "[Pd(H₂O)₄]²⁺ + NH₃ ⇌ [Pd(NH₃)(H₂O)₃]²⁺ + H₂O", "known_error": "Against 553 binding constants that were measured, or follow from measured constants, ωB97M-V's values with no outer waters were 9.3 powers of ten off on average (185% of their mean size), with a mean error of +9.3. The other methods' average misses were: PBE0-D3(BJ) 10.0, r²SCAN-D4 10.1, LC-ωPBE-D3(BJ) 10.4, CCSD(T) 9.1 (on 188). Between like-charged cases that differ only in the ion or the ligand, the 2741 changes were off by 121% of their measured mean size, and 93% of the 1754 of a power of ten or more had the right sign. Within one oxidation state, the 2708 changes were off by 120% of their measured mean size, and 93% of the 1736 of a power of ten or more had the right sign. The check of ωB97M-V, whose marks were 2 powers of ten, 50% and 85%, was missed. For the 270 with a ligand that we class, like this one, as binding by one donor, the mean error was +6.9, with a standard deviation of 5.1. For the 78 with this case's charges, the mean error was +4.3, with a standard deviation of 3.5. For the 11 with this ion, the mean error was +6.0, with a standard deviation of 3.2. For the 23 with this ligand, the mean error was +3.0, with a standard deviation of 1.5.", "log₁₀ K of binding": {"ωB97M-V": 14.9, "PBE0-D3(BJ)": 16.2, "r²SCAN-D4": 15.7, "LC-ωPBE-D3(BJ)": 15.9, "CCSD(T)": 15.7}, "agreement": "The 5 methods agree in sign, and span 1.3, or 9% of ωB97M-V's value. They share the structures and the model of the water, whose errors aren't in that spread.", "in_another_continuum": {"ωB97M-V in C-PCM": 16.5}, "repeats": {"ωB97M-V": 14.88, "ωB97M-V/def2-QZVPPD": 14.42, "ωB97M-V by Psi4": 15.21}}], "free_energy's_parts_kJ_per_mol": {"ωB97M-V energy in a vacuum": -110.9, "ωB97M-V SMD solvation": 21.0, "B3LYP-D4 nuclear motion, with spin and symmetry": 4.9, "total with no outer waters": -85.0, "ωB97M-V change to the model with outer waters": 26.3, "total with 12 outer waters": -58.7}, "species": [{"species": "[Pd(H₂O)₄]²⁺", "spin": "singlet", "spins_tried": ["singlet"], "coordination_number": 4, "shape": "square planar", "bonds_to_the_centre": [{"donor": "H₂O", "B3LYP-D4_lengths_Å": [2.037, 2.037, 2.039, 2.039], "ωB97M-V_bond_orders": [0.34, 0.34, 0.33, 0.33]}], "ωB97M-V_charges_e": {"Pd": 1.11, "H₂O, on average": 0.22}, "most_positive_proton": {"on": "O", "ωB97M-V_charge_e": 0.457, "B3LYP-D4_bond_length_Å": 0.976}, "ωB97M-V_levels_eV": {"highest filled": -11.048, "lowest empty": -1.159}, "ωB97M-V_dipole_D": 3.67, "ωB97M-V_SMD_solvation_energy_kJ_per_mol": -980.7, "CCSD_T1_diagnostic": 0.0158, "B3LYP-D4_zero_point_energy_kJ_per_mol": 270.7, "B3LYP-D4_symmetric_stretch_of_the_bonds_to_the_centre_cm⁻¹": 446, "symmetry_number": 8, "searched": {"relaxations by the learned potential": 264, "constitutions ranked by DFT": 4, "forms that DFT began to relax": 5}, "its_clusters_with_outer_waters": [{"hydrogen_bonds_given_to_the_outer_waters": 8, "hydrogen_bonds_taken_from_them": 2, "ωB97M-V_charge_on_them_e": 0.71, "B3LYP-D4_bonds_to_the_centre_Å": {"H₂O": [2.032, 2.036, 2.036, 2.044]}, "ωB97M-V_chemical_potential_less_that_with_no_outer_waters_kJ_per_mol": -66.3}, {"hydrogen_bonds_given_to_the_outer_waters": 8, "hydrogen_bonds_taken_from_them": 2, "ωB97M-V_charge_on_them_e": 0.65, "B3LYP-D4_bonds_to_the_centre_Å": {"H₂O": [2.03, 2.038, 2.04, 2.048]}, "ωB97M-V_chemical_potential_less_that_with_no_outer_waters_kJ_per_mol": -47.0}, {"hydrogen_bonds_given_to_the_outer_waters": 8, "hydrogen_bonds_taken_from_them": 2, "ωB97M-V_charge_on_them_e": 0.74, "B3LYP-D4_bonds_to_the_centre_Å": {"H₂O": [2.034, 2.034, 2.035, 2.043]}, "ωB97M-V_chemical_potential_less_that_with_no_outer_waters_kJ_per_mol": -60.4}]}, {"species": "NH₃", "spin": "singlet", "most_positive_proton": {"on": "N", "ωB97M-V_charge_e": 0.304, "B3LYP-D4_bond_length_Å": 1.023}, "ωB97M-V_most_negative_donor's_charge_e": -0.91, "ωB97M-V_levels_eV": {"highest filled": -10.225, "lowest empty": 1.528}, "ωB97M-V_dipole_D": 2.06, "ωB97M-V_SMD_solvation_energy_kJ_per_mol": -13.8, "CCSD_T1_diagnostic": 0.0081, "B3LYP-D4_zero_point_energy_kJ_per_mol": 88.7, "symmetry_number": 3, "searched": {"relaxations by the learned potential": 88, "constitutions ranked by DFT": 1, "forms that DFT began to relax": 1}, "its_clusters_with_outer_waters": [{"hydrogen_bonds_given_to_the_outer_waters": 0, "hydrogen_bonds_taken_from_them": 1, "ωB97M-V_charge_on_them_e": -0.11, "ωB97M-V_chemical_potential_less_that_with_no_outer_waters_kJ_per_mol": 13.4}, {"hydrogen_bonds_given_to_the_outer_waters": 0, "hydrogen_bonds_taken_from_them": 1, "ωB97M-V_charge_on_them_e": -0.12, "ωB97M-V_chemical_potential_less_that_with_no_outer_waters_kJ_per_mol": 7.4}, {"hydrogen_bonds_given_to_the_outer_waters": 1, "hydrogen_bonds_taken_from_them": 1, "ωB97M-V_charge_on_them_e": -0.1, "ωB97M-V_chemical_potential_less_that_with_no_outer_waters_kJ_per_mol": 12.0}]}, {"species": "[Pd(NH₃)(H₂O)₃]²⁺", "spin": "singlet", "spins_tried": ["singlet"], "coordination_number": 4, "shape": "square planar", "opposite_each_other": ["H₂O and H₂O", "H₂O and NH₃"], "bonds_to_the_centre": [{"donor": "NH₃", "B3LYP-D4_lengths_Å": [2.011], "ωB97M-V_bond_orders": [0.51]}, {"donor": "H₂O", "B3LYP-D4_lengths_Å": [2.052, 2.053, 2.081], "ωB97M-V_bond_orders": [0.31, 0.31, 0.26]}], "ωB97M-V_charges_e": {"Pd": 1.03, "NH₃": 0.36, "H₂O, on average": 0.2}, "most_positive_proton": {"on": "O", "ωB97M-V_charge_e": 0.454, "B3LYP-D4_bond_length_Å": 0.975}, "ωB97M-V_levels_eV": {"highest filled": -10.784, "lowest empty": -0.739}, "ωB97M-V_dipole_D": 2.95, "ωB97M-V_SMD_solvation_energy_kJ_per_mol": -942.7, "CCSD_T1_diagnostic": 0.0162, "B3LYP-D4_zero_point_energy_kJ_per_mol": 304.1, "symmetry_number": 2, "searched": {"relaxations by the learned potential": 264, "constitutions ranked by DFT": 5, "forms that DFT began to relax": 5}, "B3LYP-D4_harmonic_wavenumbers_cm⁻¹": "50i 38i 30 116 137 178 182 208 225 398 421 455 513 606 631 646 731 773 787 804 822 1287 1564 1567 1577 1591 1613 3424 3531 3540 3692 3696 3707 3762 3764 3777", "B3LYP-D4_atoms_Å": "Pd 0.000 0.000 0.000; N 0.232 -1.923 -0.541; H 1.226 -2.173 -0.591; H -0.190 -2.105 -1.458; H -0.215 -2.547 0.141; O -1.948 -0.081 -0.642; O 1.968 0.018 0.580; O -0.288 1.991 0.534; H -2.398 0.777 -0.537; H 2.494 0.664 0.072; H 0.450 2.568 0.269; H 2.069 0.274 1.516; H -0.377 2.106 1.498; H -2.494 -0.728 -0.157", "its_clusters_with_outer_waters": [{"hydrogen_bonds_given_to_the_outer_waters": 7, "hydrogen_bonds_taken_from_them": 2, "ωB97M-V_charge_on_them_e": 0.56, "B3LYP-D4_bonds_to_the_centre_Å": {"NH₃": [2.023], "H₂O": [2.032, 2.044, 2.075]}, "ωB97M-V_chemical_potential_less_that_with_no_outer_waters_kJ_per_mol": -29.7}], "the_first_cluster's_B3LYP-D4_atoms_Å": "Pd 0.000 0.000 0.000; N -0.116 -1.968 -0.455; H -0.070 -2.530 0.401; H 0.663 -2.269 -1.067; H -0.997 -2.194 -0.925; O -1.965 0.185 -0.532; O 1.954 -0.277 0.486; O 0.119 2.018 0.467; H -2.255 1.141 -0.504; H 2.529 -0.272 -0.349; H 0.996 2.413 0.152; H 2.316 0.428 1.118; H 0.153 2.138 1.459; H -2.553 -0.329 0.097; O 2.220 -2.871 -2.019; H 2.204 -3.390 -2.837; H 2.660 -3.443 -1.337; O 4.061 -0.669 3.600; H 3.830 -0.761 4.537; H 3.570 -1.390 3.142; O 2.461 3.037 -0.115; H 2.934 2.573 0.601; H 2.384 3.973 0.200; O 3.405 -4.215 0.020; H 3.048 -5.099 0.198; H 3.123 -3.662 0.788; O 0.660 5.184 3.193; H -0.203 5.630 3.181; H 1.111 5.538 3.977; O 2.160 5.578 0.858; H 1.658 6.160 0.267; H 1.607 5.497 1.668; O 0.505 2.454 3.064; H -0.062 2.084 3.758; H 0.515 3.433 3.201; O 2.606 -2.474 2.015; H 1.822 -2.808 2.479; H 2.278 -1.737 1.447; O 2.930 1.410 2.212; H 3.360 0.757 2.818; H 2.137 1.756 2.681; O -3.418 -1.311 1.099; H -3.227 -1.139 2.035; H -4.379 -1.195 1.018; O -2.386 2.812 -0.361; H -1.437 2.837 -0.107; H -2.437 3.265 -1.217; O 3.370 -0.447 -1.691; H 3.089 0.184 -2.371; H 3.002 -1.324 -1.972"}], "notes_on_the_results": {"doubts": ["[Pd(H₂O)₄]²⁺: In a cluster with outer waters: It has an imaginary wavenumber of 133i cm⁻¹, which was counted as real, so it may not be a minimum."]}, "run_times": ["a search by a learned potential (OrbMol-v2, with a cheap continuum), with single points by B3LYP-D4 in C-PCM water in PySCF, 4 runs (3 to 17 atoms): 18 to 76 s each on 8 vCPUs (AMD EPYC, Intel Xeon).", "relaxation of the likeliest forms by B3LYP-D4 in C-PCM water, in PySCF, 4 runs (3 to 14 atoms): 17 to 424 s each on 4 vCPUs (AMD EPYC).", "a search by a learned potential (OrbMol-v2, with a cheap continuum), with single points and forces by B3LYP-D4 in C-PCM water in PySCF, 2 runs (13 to 17 atoms): 104 to 141 s each on 8 vCPUs (AMD EPYC).", "vibrations by B3LYP-D4 in C-PCM water, in PySCF, 4 runs (3 to 14 atoms): 5 to 333 s each on 4 vCPUs (AMD EPYC).", "def2-TZVPD single points in PySCF, in four functionals in SMD water, and in ωB97M-V also in C-PCM and a vacuum, 7 runs (3 to 14 atoms): 11 to 255 s each on 4 vCPUs (AMD EPYC).", "a search of outer waters by a learned potential (OrbMol-v2, with a cheap continuum), 7 runs (40 to 50 atoms): 503 to 866 s each on 32 vCPUs (AMD EPYC, Intel Xeon).", "relaxation with outer waters by B3LYP-D4 in C-PCM water, in PySCF, 7 runs (40 to 50 atoms): 252 to 1,097 s each on 16 vCPUs (AMD EPYC, Intel Xeon).", "vibrations with outer waters by B3LYP-D4 in C-PCM water, in PySCF, 11 runs (40 to 50 atoms): 763 to 1,840 s each on 32 vCPUs (AMD EPYC, Intel Xeon).", "def2-TZVPD single points in PySCF, in three functionals in SMD water, 4 runs (49 to 50 atoms): 894 to 1,106 s each on 16 vCPUs (AMD EPYC, Intel Xeon).", "def2-TZVPD single points in PySCF, in three functionals in SMD water, 3 runs (40 atoms): 663 to 699 s each on 8 vCPUs (AMD EPYC).", "ωB97M-V/def2-QZVPPD single point in SMD water, in PySCF, 4 runs (3 to 14 atoms): 8 to 202 s each on 4 vCPUs (AMD EPYC)."]}